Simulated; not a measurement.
{"formula": "RbFeCl3·2H2O", "space_group": "Pcca", "property": "Bader charges", "method": {"name": "r²SCAN+U (U = 2.5 eV on Fe), with Bader's analysis of the density", "program": "our DFT code", "known_error": "In our tests on over 100 crystals, our DFT code's and VASP's mean charges of an element differed by 0.01 e in the median, and by about 0.3 e at most, in perchlorates, where our DFT code's match a calculation with all the electrons."}, "notes": ["A Bader charge is not an oxidation state: in a salt it's usually smaller, and in an alloy it also counts how the atoms share the space.", "Our own script averages the atoms' charges, and gives any maximum of the density on a bond between two like atoms of a non-metal or metalloid to those atoms.", "The remaining notes are on the crystal's structure and ground state.", "In our tests on five chlorides and bromides, the gap in r²SCAN with a U was up to 1.5 eV too narrow.", "r²SCAN+U can choose the wrong magnetic order, or give one to a crystal that really has none."], "structure": {"cell": {"a": 8.923, "b": 6.907, "c": 11.308}, "sites": [["Rb", "4d", 0.25, 0, 0.1517], ["Fe", "4c", 0, 0.4693, 0.25], ["O", "8f", 0.0717, 0.3146, 0.8691], ["H", "8f", 0.0227, 0.3041, 0.9462], ["H", "8f", 0.1791, 0.299, 0.8835], ["Cl", "4e", 0.25, 0.5, 0.1486], ["Cl", "8f", 0.0869, 0.2129, 0.3904]], "relaxed_in": "r²SCAN+U (U = 2.5 eV on Fe)", "starting_structure": "a measured one, of the deuterated compound, from the Crystallography Open Database"}, "values": {"mean_charges_e": {"Rb": 0.89, "Fe": 1.44, "O": -1.25, "H": 0.62, "Cl": -0.76}, "mean_basin_volumes_Å3": {"Rb": 28.1, "Fe": 10.5, "O": 17.7, "H": 2.0, "Cl": 30.6}}, "ground_state": {"method": "r²SCAN+U", "program": "our DFT code", "energy_above_hull_meV_per_atom": 0, "magnetic_order": "antiferromagnetic"}, "run_times": {"this_property": ["Our DFT code, r²SCAN+U single point with Bader charges (44 atoms, 72 k-points, spin-polarised): 1.7 min on 16 vCPUs (AMD EPYC)."]}}